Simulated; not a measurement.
{"formula": "Ag2MgFeF7", "space_group": "Imma", "property": "Bader charges", "method": {"name": "r²SCAN+U (U = 2.5 eV on Fe), with Bader's analysis of the density", "program": "our DFT code", "known_error": "In our tests on over 100 crystals, our DFT code's and VASP's mean charges of an element differed by 0.01 e in the median, and by about 0.3 e at most, in perchlorates, where our DFT code's match a calculation with all the electrons."}, "notes": ["Sites are numbered by element in the order of the structure's list, and are given only where an element's atoms differ by 0.05 e or more.", "A Bader charge is not an oxidation state: in a salt it's usually smaller, and in an alloy it also counts how the atoms share the space.", "Our own script averages the atoms' charges, and gives any maximum of the density on a bond between two like atoms of a non-metal or metalloid to those atoms.", "The remaining notes are on the crystal's structure and ground state.", "In our tests on five chlorides and bromides, the gap in r²SCAN with a U was up to 1.5 eV too narrow. We have tested no fluoride, whose gap may be several eV too narrow.", "r²SCAN+U can choose the wrong magnetic order, or give one to a crystal that really has none."], "values": {"mean_charges_e": {"Ag": 0.82, "Mg": 1.8, "Fe": 2.15, "F": -0.8}, "charges_of_unlike_sites_e": {"F1": -0.88, "F2": -0.75, "F3": -0.8}, "mean_basin_volumes_Å3": {"Ag": 19.5, "Mg": 4.4, "Fe": 7.2, "F": 13.5}}, "structure": {"cell": {"a": 7.309, "b": 10.3, "c": 7.69}, "sites": [["Ag", "4a", 0, 0, 0], ["Ag", "4c", 0.25, 0.25, 0.25], ["Mg", "4d", 0.25, 0.25, 0.75], ["Fe", "4b", 0, 0, 0.5], ["F", "4e", 0, 0.25, 0.8387], ["F", "8h", 0, 0.0943, 0.2784], ["F", "16j", 0.1928, 0.1155, 0.5734]], "relaxed_in": "r²SCAN+U (U = 2.5 eV on Fe)", "starting_structure": "a guess, made by putting other elements into another crystal's structure, and relaxing or resizing it with learned potentials"}, "ground_state": {"method": "r²SCAN+U", "program": "our DFT code", "energy_above_hull_meV_per_atom": 2, "magnetic_order": "antiferromagnetic"}, "run_times": {"this_property": ["Our DFT code, r²SCAN+U single point with Bader charges (22 atoms, 5×5×5 k-mesh, spin-polarised): 39 s on 16 vCPUs (AMD EPYC)."]}}